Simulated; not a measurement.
{"material": "amorphous Hf₉₂Al₈ oxynitride with 27% N", "nominal_atomic_percent": {"Al": 2.93, "Hf": 33.74, "N": 17.1, "O": 46.23}, "how_its_cells_were_made": "The learned potential PET-MAD-S 1.6 cooled 6 melts of about 100 atoms (starting temperature 4100 to 4500 K) at 90 to 290 K/ps, with its pressure corrected to DFT's, to 45% of their starting temperature, and then to 300 K in a few ps. VASP, in r²SCAN+rVV10 without spin, then relaxed each glass's atoms and volume at 0 K. Springs kept the hot anions from pairing. So fast a quench leaves more disorder than a real glass has, and the composition may really crystallise or unmix.", "cell": "Number 1 of 6. One cell's values scatter about the glass's.", "atoms_in_the_cell": {"Al": 3, "Hf": 34, "N": 17, "O": 47}, "structure": {"method": "A learned potential's quench, last relaxed in r²SCAN+rVV10 by our DFT code.", "cubic_cell_side_angstrom": 10.813, "positions_angstrom": {"Al": [[8.51, 2.09, 6.35], [0.02, 6.25, 4.58], [4.26, 9.09, 5.58]], "Hf": [[2.5, 0.77, 2.86], [4.37, 8.37, 9.7], [9.63, 10.67, 9.02], [0.04, 3.28, 3.9], [2.4, 2.62, 7.02], [2.28, 5.05, 9.06], [6.19, 10.75, 7.76], [1.29, 9.82, 0.52], [2.95, 4.05, 4.23], [4.29, 5.87, 7.0], [1.01, 6.29, 1.93], [10.06, 4.85, 7.86], [1.21, 7.77, 7.08], [5.61, 6.8, 4.46], [7.22, 2.1, 10.16], [8.5, 6.6, 2.46], [4.05, 8.47, 1.99], [3.87, 5.35, 0.97], [0.43, 9.04, 3.62], [9.9, 6.83, 10.27], [5.72, 3.26, 7.7], [6.25, 3.81, 2.24], [10.6, 0.11, 5.92], [3.76, 1.81, 10.44], [5.95, 0.32, 1.95], [2.48, 10.34, 8.11], [6.65, 5.94, 9.9], [7.44, 8.91, 0.3], [5.45, 1.54, 4.91], [8.72, 7.83, 6.95], [9.22, 0.56, 2.79], [7.67, 4.82, 5.05], [9.75, 3.33, 0.58], [7.5, 9.26, 4.49]], "N": [[8.0, 6.8, 0.44], [9.46, 9.8, 4.45], [3.78, 4.03, 7.93], [10.37, 9.21, 7.28], [6.76, 1.73, 6.65], [7.68, 7.11, 5.15], [2.49, 0.75, 0.82], [5.06, 8.61, 3.86], [6.98, 3.9, 9.14], [10.35, 7.28, 3.09], [4.45, 0.82, 3.24], [1.18, 5.09, 3.66], [10.18, 2.28, 2.25], [6.78, 5.55, 3.17], [3.92, 2.66, 5.59], [5.46, 9.6, 0.81], [4.46, 10.04, 8.56]], "O": [[5.49, 1.65, 9.03], [1.47, 0.79, 6.8], [5.02, 7.66, 6.35], [4.48, 6.33, 9.06], [9.73, 4.68, 9.78], [7.72, 8.5, 2.48], [2.96, 8.78, 0.26], [9.2, 8.88, 9.95], [9.48, 1.06, 7.38], [5.18, 10.55, 5.88], [9.44, 4.9, 4.09], [0.41, 7.83, 0.57], [4.9, 7.08, 0.68], [2.36, 8.37, 8.67], [2.84, 1.48, 8.74], [3.3, 3.72, 10.54], [0.97, 3.79, 8.25], [2.33, 6.07, 7.16], [4.01, 5.65, 4.94], [9.53, 1.76, 4.89], [2.24, 9.4, 2.61], [7.16, 0.31, 3.7], [7.93, 0.19, 1.21], [0.41, 6.44, 8.7], [7.5, 9.44, 6.68], [4.24, 4.1, 2.56], [1.22, 3.39, 5.6], [7.86, 3.27, 1.04], [9.34, 1.82, 10.07], [3.04, 6.67, 2.35], [1.0, 0.19, 4.27], [5.64, 1.97, 0.8], [10.22, 6.37, 6.32], [1.96, 5.67, 0.17], [1.92, 2.64, 3.16], [6.13, 4.96, 6.46], [10.1, 5.35, 1.28], [2.66, 9.26, 6.3], [7.55, 0.06, 9.32], [0.77, 10.54, 9.55], [6.77, 3.1, 4.14], [8.48, 6.48, 8.42], [5.78, 4.79, 0.53], [1.11, 7.7, 5.04], [8.82, 3.83, 6.56], [6.45, 8.05, 9.5], [10.59, 10.18, 1.9]]}}, "density": {"method": "The volume that VASP's r²SCAN+rVV10 gave after the learned potential's quench.", "known_error": "It was 4% from the measured density (root mean square) in 45 oxide glasses and dense films.", "g_per_cm3": 9.38}, "thermal_conductivity": {"method": "Calculated by the harmonic theory of Allen and Feldman, in r²SCAN+rVV10 without spin, by our plane-wave PAW DFT code. That relaxed the cell's atoms again at its volume, to 0.003 eV/Å, and found its force constants by perturbation theory, at 500 eV and Γ. They were interpolated to 4×4×4 wavevectors, with the long-ranged forces of the Born charges. A mode's diffusivity sums its couplings to the others by the heat flux, and we gave that sum's delta function a Gaussian's standard deviation of 1.1 meV, which is four spacings of the lower half of the modes. The modes have Bose–Einstein statistics, and the structure is frozen at every temperature. Anharmonicity, the long free paths of sound waves, any electrons' heat and a film's interfaces are left out.", "known_error": "It usually reads low, and it failed its check on films. For about 55 bulk oxide glasses at room temperature, it gave a median 0.8 of the measured value, and 0.65 to 1.1 for eight in ten. About a quarter of those were measured as diffusivities, which we multiplied by our own heat capacities. For 19 oxide and nitride films the median was 0.8 too, but that range was 0.5 to 1.6, and it predicted the changes between one laboratory's films no better than assuming none. In–Zn and In–Ga–Zn oxides read 0.45 to 0.75, and no oxide of Hf or Zr could be checked. Other temperatures are nearly unchecked, and the cold values can be much lower still, as Si₃N₄'s was at 100 K.", "at_300_k_w_per_m_k": 0.819, "along_x_y_and_z_at_300_k_w_per_m_k": [0.787, 0.799, 0.871], "by_temperature_w_per_m_k": {"100 K": 0.399, "150 K": 0.549, "200 K": 0.667, "250 K": 0.755, "300 K": 0.819, "400 K": 0.901, "500 K": 0.947, "600 K": 0.975}}, "dielectric_response": {"method": "Perturbation theory in r²SCAN+rVV10 by our DFT code, on a shifted 2×2×2 mesh, with the ions' part from the harmonic modes at Γ. One soft mode can dominate that part in a cell.", "known_error": "These weren't themselves checked against measurements. In 356 oxide cells both constants were a median 2% above those of a method in VASP, whose static constant erred by about 25% against measured oxides. That one was 1.6 to 1.8 times too high for five of nine films with much La or Zr, and only 0.4 to 0.6 of the four highest measured constants, those of Nb₂O₅, SrTa₂O₆, LaLuO₃ and a bismuth borate.", "electronic_dielectric_constant": 5.14, "static_dielectric_constant": 22.5, "mean_born_charges_e": {"Al": 2.96, "Hf": 4.95, "N": -3.2, "O": -2.61}}, "notes_on_the_results": {"remarks": ["2 of the 6 melts showed Bragg peaks at first, and ended amorphous only when cooled again, faster."]}, "run_times": ["r²SCAN+rVV10 relaxation, perturbation theory with a field and Allen–Feldman sums in our DFT code (101 atoms): 1,202 s on 16 vCPUs (Intel Xeon)."]}